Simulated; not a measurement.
{"material": "amorphous SiO₂/largely crystalline HfO₂ with an oxide layer of P", "family": "dipole layers between amorphous silica and largely crystalline hafnia", "design": {"dopant": "P", "codopant": null, "share": 50}, "added_cations_1e14_per_cm2": {"P": 7.26}, "method": "Learned potentials made this structure. NEP89 quenched the two films, and PET-MAD relaxed them, and then, with every mass set to 25 u, melted the middle of the stack at 5000 K, held it at 3200 K for 4.5 ps, cooled it to 1400 K in 9 ps and then to 100 K, and relaxed it. r²SCAN at 500 eV (PAW, Γ point, dipole correction) then relaxed it for up to 12 steps, towards 0.12 eV/Å. Atoms tagged 0 stayed where the potentials put them, and those tagged 2 moved as one body. The undoped stacks' and crystalline oxides' values were calculated beforehand in the DFT code, with the same PAW files. A threshold shift is the vacuum step of a blank, which is the same stack with a layer of HfO₂, less this stack's. In trials with P alone, no chain of bonds joined the silica to the hafnia in 3 of 16 cells. The shift of such a cell is that of two separate faces with the oxide between them, and not of a bonded gate stack.", "check_against_measurements": "This method missed its check: for six elements, differences between mean shifts were 0.32 V off, where 0.25 was allowed and predicting no change gives 0.44. That supports a large change's direction, and not its size. The other quantities are unchecked. No measured shift was compared for P.", "limits": "There is no silicon channel, gate metal or fixed charge, and the layer was put at the interface by hand. The potentials have no explicit long-range electrostatics. PET-MAD's energies favour large dipoles more than r²SCAN's do, so it probably exaggerates differences between layers. The slab's free faces can set its gap. The melt's height is fixed by an assumed volume for each oxide, which the added thickness mostly repeats.", "note": "This is one small glass. Its step scatters from glass to glass by 0.6 to 1.2 V, depending on the layer, so only the mean of many is a prediction. A state's shares are as the DFT code divides it among the atoms, and another division would give other shares.", "zero_of_the_shifts": "The blank only adds HfO₂ to HfO₂, which should shift nothing, yet its vacuum step lies 0.26 ± 0.05 V from that of the stack with no layer, for an unknown cause. So the zero of these shifts is unsure by about that much, and those from the blank were mostly more negative than the measured ones.", "threshold_shift_of_all_cells_V": {"mean": -0.386, "standard_error": 0.126, "cells": 123, "mean_from_the_stack_with_no_layer": -0.117}, "r2SCAN": {"vacuum_step_hafnia_less_silica_eV": -1.135, "slab_gap_eV": 3.877, "highest_filled_state_shares": {"Si": 0.0, "O": 0.94, "Hf": 0.06, "P": 0.0}, "lowest_empty_state_shares": {"Si": 0.0, "O": 0.37, "Hf": 0.63, "P": 0.0}, "threshold_shift_V": -0.887, "largest_force_left_eV_per_angstrom": 0.044, "dopants": {"P": {"effective_coordination_number": 3.94, "oxygen_bond_angstrom": 1.534, "share_of_its_oxygens_on_Si": 0.25, "share_of_its_oxygens_on_Hf": 0.72}}, "Si_O_Si_bridges": 43, "oxygens_on_one_Si": 10, "O_O_bonds": 0}, "structure_from_the_learned_potentials": {"cell_angstrom": [10.5, 10.5, 30.0], "elements": "Si O Si O Si O Si Si O O O Si O Si O O O Si O O O O Si O Si O O O O Si O O O O O O Si Si Si Si Si O O O O O Si O O O O O O O O O Si O O O Si Si O O O Si O Si O O Si Si O O Hf Hf O O Hf O Hf O O O O Hf Hf O Hf O Hf O O Hf O O O O O Hf O Hf O O O O Hf O O O O Hf O O Hf O O Hf Hf O O Hf O Hf Hf O Hf O O O Hf O O O Hf O O O O O O Hf Hf O P P O P O O O O P O O O O P O O O O P O O O O P O O P O", "tags": "0101000011111101111111011001100100101110100001111000001000010100110100101212211221211221122211122111212111112212111122111222121212212212221212221111111111111111111111111111", "positions_angstrom": [[3.743, 9.258, 7.109], [5.728, 4.453, 9.743], [0.996, 9.025, 6.267], [3.979, 3.329, 11.187], [5.669, 6.847, 7.275], [3.729, 0.395, 7.322], [1.188, 6.043, 5.948], [9.689, 3.949, 5.716], [7.327, 9.839, 12.245], [1.459, 8.385, 13.554], [2.918, 2.462, 15.086], [8.722, 1.231, 9.197], [9.711, 8.64, 12.118], [1.903, 5.444, 10.02], [6.398, 7.084, 8.7], [1.097, 3.862, 13.981], [5.104, 5.492, 12.069], [10.261, 4.594, 13.36], [0.447, 4.743, 9.74], [9.049, 0.051, 10.266], [7.486, 5.981, 10.874], [2.381, 5.362, 11.583], [3.985, 4.706, 6.069], [9.765, 3.715, 12.117], [3.724, 4.631, 12.144], [5.349, 4.508, 5.143], [6.988, 3.467, 6.977], [8.646, 2.49, 10.229], [5.886, 0.824, 14.275], [10.188, 5.199, 8.382], [9.614, 4.097, 7.344], [3.155, 10.201, 14.695], [8.946, 6.193, 8.666], [3.477, 3.138, 6.308], [1.636, 7.033, 9.754], [4.702, 2.614, 8.389], [6.339, 4.9, 11.175], [8.531, 9.357, 11.231], [4.318, 3.65, 9.581], [4.295, 1.884, 7.005], [8.423, 2.834, 11.809], [2.595, 9.152, 5.959], [4.532, 5.652, 7.319], [8.241, 4.316, 5.011], [0.747, 9.041, 7.878], [3.034, 4.608, 9.19], [10.472, 7.807, 13.271], [8.093, 8.306, 10.114], [10.47, 6.183, 13.082], [8.18, 1.117, 5.973], [0.695, 7.567, 5.6], [9.844, 1.242, 7.982], [0.072, 10.287, 5.779], [0.232, 5.026, 5.13], [1.472, 9.523, 10.339], [2.716, 5.594, 5.544], [6.854, 4.629, 5.826], [5.634, 1.477, 6.192], [7.288, 1.22, 8.384], [7.062, 3.696, 11.962], [9.772, 1.103, 6.331], [7.254, 0.413, 13.509], [5.046, 8.304, 6.772], [3.22, 8.6, 8.502], [2.971, 6.319, 18.227], [7.751, 6.861, 9.545], [6.85, 6.189, 6.335], [1.726, 8.505, 9.092], [0.929, 5.877, 7.559], [10.278, 2.436, 5.532], [2.429, 9.687, 13.391], [7.044, 1.832, 6.887], [0.397, 0.888, 17.925], [3.015, 3.05, 22.976], [4.325, 1.015, 15.733], [1.766, 6.542, 24.563], [5.87, 4.797, 24.986], [6.886, 7.923, 21.083], [7.653, 9.882, 20.952], [0.62, 4.793, 24.989], [1.767, 3.044, 24.563], [0.4, 4.354, 18.715], [8.265, 3.044, 22.977], [4.009, 1.262, 21.203], [3.495, 4.424, 13.745], [9.678, 8.292, 23.458], [7.017, 3.045, 24.563], [3.838, 3.637, 18.804], [3.332, 3.183, 20.735], [0.622, 8.293, 24.983], [4.429, 8.296, 23.458], [5.544, 10.046, 23.173], [5.271, 6.853, 19.016], [8.959, 1.463, 17.908], [5.726, 10.22, 19.428], [0.622, 1.295, 24.986], [8.264, 6.548, 22.976], [6.908, 1.152, 21.323], [2.336, 4.773, 15.968], [6.702, 6.576, 17.309], [3.063, 4.798, 24.935], [8.43, 6.426, 20.834], [0.292, 6.541, 23.173], [8.266, 6.692, 18.778], [4.264, 8.264, 21.323], [8.754, 2.821, 19.255], [3.807, 9.928, 20.352], [9.387, 8.275, 20.827], [0.295, 3.045, 23.172], [3.013, 10.044, 22.975], [9.666, 8.076, 14.668], [9.679, 4.793, 23.46], [4.384, 4.805, 21.37], [6.89, 5.143, 20.878], [0.162, 3.294, 20.409], [8.79, 10.327, 19.352], [8.314, 1.298, 24.934], [1.766, 10.043, 24.56], [9.361, 8.43, 18.631], [9.577, 1.768, 21.35], [0.409, 7.401, 18.144], [9.68, 1.295, 23.459], [5.871, 1.295, 24.988], [7.015, 6.546, 24.562], [7.581, 2.916, 20.913], [3.064, 8.295, 24.933], [5.348, 6.51, 20.969], [3.063, 1.296, 24.928], [8.172, 10.108, 14.677], [8.311, 4.796, 24.931], [4.429, 4.796, 23.459], [5.162, 10.051, 16.897], [8.314, 8.295, 24.935], [8.263, 10.046, 22.977], [1.163, 5.638, 17.581], [5.543, 3.045, 23.174], [3.014, 6.545, 22.976], [5.872, 8.298, 24.986], [7.171, 0.685, 17.546], [0.29, 10.044, 23.173], [9.002, 2.986, 16.482], [4.431, 1.295, 23.457], [7.017, 10.045, 24.564], [5.543, 6.547, 23.172], [2.455, 10.447, 11.157], [4.072, 7.339, 18.09], [5.838, 4.758, 17.754], [1.788, 0.9, 18.59], [9.252, 9.351, 16.738], [7.462, 7.842, 15.706], [10.198, 5.265, 16.221], [8.187, 1.626, 12.895], [2.457, 3.866, 14.776], [1.729, 4.184, 21.084], [2.901, 0.944, 17.58], [1.942, 10.225, 19.594], [4.81, 7.269, 16.746], [5.248, 3.428, 18.215], [3.383, 9.452, 12.02], [6.073, 2.865, 19.397], [7.734, 5.194, 16.242], [9.446, 4.72, 21.297], [6.243, 10.031, 17.956], [3.666, 8.691, 18.601], [9.001, 4.298, 14.364], [3.081, 0.968, 10.334], [1.605, 0.347, 12.462], [8.977, 4.414, 15.918], [1.768, 2.123, 19.574], [5.151, 2.478, 16.997], [8.574, 8.833, 15.461], [7.019, 8.702, 18.049]]}, "structure_after_r2SCAN": {"cell_angstrom": [10.5, 10.5, 30.0], "elements": "Si O Si O Si O Si Si O O O Si O Si O O O Si O O O O Si O Si O O O O Si O O O O O O Si Si Si Si Si O O O O O Si O O O O O O O O O Si O O O Si Si O O O Si O Si O O Si Si O O Hf Hf O O Hf O Hf O O O O Hf Hf O Hf O Hf O O Hf O O O O O Hf O Hf O O O O Hf O O O O Hf O O Hf O O Hf Hf O O Hf O Hf Hf O Hf O O O Hf O O O Hf O O O O O O Hf Hf O P P O P O O O O P O O O O P O O O O P O O O O P O O P O", "tags": "0101000011111101111111011001100100101110100001111000001000010100110100101212211221211221122211122111212111112212111122111222121212212212221212221111111111111111111111111111", "positions_angstrom": [[3.743, 9.258, 7.109], [5.779, 4.485, 9.699], [0.996, 9.025, 6.267], [4.058, 3.347, 11.155], [5.669, 6.847, 7.275], [3.729, 0.395, 7.322], [1.188, 6.043, 5.948], [9.689, 3.949, 5.716], [7.353, 9.845, 12.124], [1.613, 8.371, 13.292], [2.941, 2.425, 14.916], [8.726, 1.273, 9.178], [9.751, 8.639, 11.997], [1.923, 5.457, 9.997], [6.398, 7.084, 8.7], [1.181, 3.892, 13.839], [5.129, 5.555, 11.995], [10.356, 4.628, 13.206], [0.475, 4.747, 9.722], [9.1, 0.136, 10.262], [7.496, 6.093, 10.874], [2.413, 5.359, 11.553], [3.985, 4.706, 6.069], [9.851, 3.738, 11.977], [3.78, 4.659, 12.089], [5.349, 4.508, 5.143], [6.988, 3.467, 6.977], [8.635, 2.578, 10.133], [5.945, 0.852, 14.107], [10.188, 5.199, 8.382], [9.614, 4.097, 7.344], [3.236, 10.195, 14.543], [8.946, 6.193, 8.666], [3.477, 3.138, 6.308], [1.638, 7.049, 9.76], [4.702, 2.614, 8.389], [6.382, 4.968, 11.129], [8.579, 9.388, 11.138], [4.362, 3.684, 9.554], [4.295, 1.884, 7.005], [8.471, 2.902, 11.72], [2.595, 9.152, 5.959], [4.532, 5.652, 7.319], [8.241, 4.316, 5.011], [0.747, 9.041, 7.878], [3.072, 4.641, 9.173], [10.592, 7.842, 13.116], [8.16, 8.387, 9.965], [10.552, 6.222, 12.944], [8.18, 1.117, 5.973], [0.695, 7.567, 5.6], [9.844, 1.242, 7.982], [0.072, 10.287, 5.779], [0.232, 5.026, 5.13], [1.44, 9.562, 10.298], [2.716, 5.594, 5.544], [6.854, 4.629, 5.826], [5.634, 1.477, 6.192], [7.288, 1.22, 8.384], [7.128, 3.783, 11.919], [9.772, 1.103, 6.331], [7.311, 0.445, 13.356], [5.046, 8.304, 6.772], [3.22, 8.6, 8.502], [3.11, 6.369, 17.984], [7.771, 6.914, 9.514], [6.85, 6.189, 6.335], [1.725, 8.516, 9.09], [0.929, 5.877, 7.559], [10.278, 2.436, 5.532], [2.5, 9.742, 13.229], [7.044, 1.832, 6.887], [0.571, 0.914, 17.64], [3.168, 3.083, 22.719], [4.414, 1.032, 15.564], [1.919, 6.575, 24.306], [6.022, 4.83, 24.729], [7.057, 7.954, 20.838], [7.772, 9.947, 20.713], [0.772, 4.826, 24.732], [1.92, 3.077, 24.306], [0.488, 4.55, 18.572], [8.417, 3.077, 22.72], [4.145, 1.298, 20.946], [3.593, 4.428, 13.68], [9.831, 8.325, 23.201], [7.169, 3.078, 24.306], [4.004, 3.628, 18.568], [3.48, 3.23, 20.494], [0.775, 8.326, 24.726], [4.582, 8.329, 23.201], [5.696, 10.079, 22.916], [5.406, 6.927, 18.774], [9.118, 1.452, 17.649], [5.851, 10.253, 19.221], [0.774, 1.328, 24.728], [8.416, 6.58, 22.719], [7.047, 1.216, 21.076], [2.427, 4.726, 15.866], [6.84, 6.635, 17.089], [3.215, 4.831, 24.678], [8.59, 6.454, 20.577], [0.445, 6.574, 22.916], [8.422, 6.742, 18.522], [4.427, 8.307, 21.074], [8.969, 2.813, 18.997], [3.914, 9.961, 20.122], [9.563, 8.288, 20.566], [0.447, 3.078, 22.915], [3.166, 10.077, 22.718], [9.899, 8.225, 14.546], [9.832, 4.826, 23.202], [4.552, 4.836, 21.11], [7.049, 5.184, 20.597], [0.32, 3.342, 20.173], [8.943, 10.386, 19.142], [8.466, 1.331, 24.677], [1.918, 10.076, 24.303], [9.508, 8.489, 18.425], [9.723, 1.802, 21.106], [0.556, 7.535, 17.824], [9.832, 1.328, 23.202], [6.024, 1.328, 24.731], [7.168, 6.578, 24.304], [7.763, 2.957, 20.64], [3.216, 8.328, 24.676], [5.505, 6.552, 20.719], [3.216, 1.329, 24.671], [8.277, 10.169, 14.491], [8.463, 4.829, 24.674], [4.582, 4.829, 23.202], [5.303, 10.075, 16.69], [8.467, 8.328, 24.678], [8.416, 10.079, 22.72], [1.272, 5.736, 17.365], [5.695, 3.078, 22.917], [3.166, 6.578, 22.719], [6.024, 8.33, 24.728], [7.283, 0.756, 17.36], [0.443, 10.077, 22.916], [9.161, 3.02, 16.27], [4.584, 1.328, 23.2], [7.17, 10.078, 24.307], [5.695, 6.58, 22.914], [2.347, 10.607, 11.05], [4.202, 7.396, 17.844], [5.921, 4.832, 17.504], [1.926, 0.938, 18.36], [9.366, 9.521, 16.561], [7.677, 7.887, 15.521], [10.325, 5.308, 15.999], [8.235, 1.664, 12.756], [2.523, 3.849, 14.656], [1.884, 4.222, 20.862], [3.083, 0.953, 17.397], [2.035, 10.284, 19.387], [4.944, 7.342, 16.504], [5.405, 3.471, 17.948], [3.433, 9.705, 11.823], [6.296, 2.919, 19.08], [7.859, 5.214, 16.083], [9.578, 4.737, 21.059], [6.379, 10.083, 17.75], [3.773, 8.737, 18.372], [9.075, 4.347, 14.18], [2.776, 1.202, 10.198], [1.55, 0.394, 12.41], [9.102, 4.451, 15.731], [1.894, 2.189, 19.297], [5.29, 2.534, 16.721], [8.74, 8.933, 15.289], [7.168, 8.763, 17.842]]}, "run_times": ["melt and quench of 2 cells with the learned potential PET-MAD, 64 runs (172 atoms): 2,562 to 6,478 s each on 4 vCPUs (AMD EPYC, Intel Xeon).", "r²SCAN relaxation, 127 runs (172 atoms): 106 to 929 s each on 16 vCPUs (AMD EPYC, Intel Xeon).", "HSE06 single point, 4 runs (172 atoms): 365 to 768 s each on 16 vCPUs (AMD EPYC, Intel Xeon)."]}